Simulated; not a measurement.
{"formula": "NiRu4Ir5", "space_group": "P4/mmm", "property": "Mössbauer parameters", "of": {"nucleus": "99Ru"}, "method": {"name": "r²SCAN", "program": "dft", "known_error": "In our tests its isomer shifts missed 11 measured ones by 0.06 mm/s on average, of a range of 1.9."}, "notes": ["The parameters are for atoms at rest. Velocities are for the γ ray of 89.4 keV. The coupling is eQVzz, for the excited level's tabulated quadrupole moment Q of +231 mb (Stone, IAEA, INDC(NDS)-0833, 2021). A site's number counts its element's sites in the structure's order.", "The hyperfine field rests on the calculated magnetic order, leaves out its orbital and dipolar parts, which can be as large, and isn't given as a value. In our tests on two oxides, with parallel spins, it was 0.9 and 2.9 times the measured one.", "The isomer shift is against Ru metal, from the density at the nucleus by a straight line that is fitted to the measured shifts of 11 sites. Four of those are complex ions, which we calculated in salts of our own choice. We haven't compared this nucleus's calculated couplings with measured ones.", "Spin–orbit coupling is left out, which can move the gradients at and beside Ir. In our tests it moved some heavy elements' by next to nothing, and Bi's in Bi₂Se₃ by over half.", "The gradients are those of the magnetic state, whose order, uneven filling of the orbitals or slight distortion can give a site a gradient or an asymmetry that the structure's symmetry forbids."], "caution": "The crystal's structure or ground state is in some doubt; see the notes after the results.", "values": {"sites": {"Ru1": {"isomer_shift_mm_per_s": -0.1, "quadrupole_coupling_mm_per_s": -0.11, "Vzz_1e21_V_per_m2": -1.42, "asymmetry": 0, "Vzz_axis": "along c", "contact_hyperfine_field_T": null}, "Ru2": {"isomer_shift_mm_per_s": -0.11, "quadrupole_coupling_mm_per_s": -0.04, "Vzz_1e21_V_per_m2": -0.51, "asymmetry": 0, "Vzz_axis": "along c", "contact_hyperfine_field_T": null}}, "mean_isomer_shift_mm_per_s": -0.11}, "structure": {"cell": {"a": 2.69, "c": 18.771}, "sites": [["Ni", "1a", 0, 0, 0], ["Ru", "2g", 0, 0, 0.1932], ["Ru", "2g", 0, 0, 0.398], ["Ir", "1d", 0.5, 0.5, 0.5], ["Ir", "2h", 0.5, 0.5, 0.0952], ["Ir", "2h", 0.5, 0.5, 0.2969]], "relaxed_in": "r²SCAN", "starting_structure": "a calculated one from the Alexandria database"}, "ground_state": {"method": "r²SCAN", "program": "dft", "energy_above_hull_meV_per_atom": 26, "magnetic_order": "ferromagnetic", "kind_of_order_is_decided_in_this_method": false}, "notes_on_the_results": {"notes": ["At Ru1 the calculation gives a contact hyperfine field of zero.", "At Ru2 the calculation gives a contact hyperfine field of zero.", "By Löwdin's projections, Ru1's d orbitals hold 7.19 electrons, and dxy + dx²−y² − (dxz + dyz)/2 − dz² is 0.00, with z along the axis of Vzz; Ru2's d orbitals hold 7.20 electrons, and dxy + dx²−y² − (dxz + dyz)/2 − dz² is +0.01, with z along the axis of Vzz. These counts move charge from anions to cations, so they compare only between sites with like neighbours, and to about 0.03 electron. A positive imbalance makes Vzz more positive, but uneven p orbitals, which aren't counted, often outweigh it.", "The remaining notes are on the crystal's structure and ground state.", "The magnetic order is undecided, since the lowest states are too close to rank with confidence. DFT often gives a metal weak moments that the real one lacks, so this one's may not be real."]}, "run_times": {"this_property": ["r²SCAN single point with electric field gradients, 2 runs (10 atoms, spin-polarised): 79 s (1,352 k-points) and 1.8 min (2,700 k-points) on 16 vCPUs (AMD EPYC).", "r²SCAN single point (10 atoms, 676 k-points, spin-polarised): 41 s on 16 vCPUs (AMD EPYC).", "Together these used 61 vCPU-minutes."]}}